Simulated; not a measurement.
{"formula": "CaWO4", "space_group": "I4_1/a", "property": "sound speeds, the Debye temperature, and rough estimates of the thermal conductivity", "method": {"name": "Christoffel's equation for sound, starting from the crystal as relaxed in BLYP", "program": "dft", "run_in": "BLYP", "by_quantity": ["Debye temperature, longitudinal speed of sound, transverse speed of sound: BLYP, from the elastic constants"], "in_general": "The elastic constants, from strained cells in the ground state's own method, give the speeds and the Debye temperature. Cahill's model gives the conductivity of a glass, and Slack's formula a rough one for the crystal, with no scattering calculated and the anharmonicity guessed from Poisson's ratio. In our test on 51 measured crystals, with r²SCAN's elastic constants, Slack's was typically off by a factor of 2.6, either way. The ground state's own program gives the stresses. Our own scripts fit the elastic constants to them, and apply the published formulas."}, "structure": {"origin_choice": 2, "cell": {"a": 5.361, "c": 11.68}, "sites": [["Ca", "4a", 0, 0.25, 0.125], ["W", "4b", 0, 0.25, 0.625], ["O", "16f", 0.1459, 0.0071, 0.7093]], "relaxed_in": "BLYP", "starting_structure": "a measured one from the Crystallography Open Database"}, "values": {"longitudinal_sound_speed_of_a_polycrystal_in_km/s": 4.4, "shear_sound_speed_of_a_polycrystal_in_km/s": 2.34, "Debye_mean_of_the_sound_speeds_in_km/s": 2.6, "highest_sound_speed_in_any_direction_in_km/s": 4.72, "lowest_sound_speed_in_any_direction_in_km/s": 2.17, "acoustic_impedance_of_a_polycrystal_in_MRayl": 25.1, "Debye_temperature_from_the_elastic_constants_in_K": 322, "least_lattice_thermal_conductivity_at_300_K_by_Cahill's_model_in_W/(m_K)": 0.8, "lattice_thermal_conductivity_at_300_K_by_Slack's_formula_in_W/(m_K)": 2.4}, "notes_on_the_results": {"notes": ["Sound, from the elastic constants by the DFT code's BLYP: in a polycrystal 4.40 km/s lengthwise and 2.34 in shear, from a bulk modulus of 68.6 GPa, a shear modulus of 31.2 GPa and a density of 5.70 g/cm³. Its acoustic impedance is 25.1 MRayl.", "The three waves' speeds in km/s are 4.65, 2.36 and 2.17 along a; 4.33, 2.17 and 2.17 along c. Over all directions they range from 2.17 to 4.72.", "Debye temperature: 322 K, from a mean speed of 2.60 km/s, which is over the single crystal's directions and weights the slowest waves most.", "Cahill's model gives 0.80 W/(m K) at 300 K for the conductivity that its lattice would have as a glass, which is roughly the least that it could have.", "Slack's formula gives 2.4 W/(m K) at 300 K, for 12 atoms in the primitive cell and a Grüneisen parameter of 1.79, which is only guessed from Poisson's ratio, 0.30. No scattering of phonons was calculated."]}, "run_times": {"this_calculation": ["BLYP relaxation in a fixed cell for the elastic constants, 4 runs (12 atoms, 128 k-points): from 12 s (5 steps) to 64 s (6 steps) on 16 vCPUs (Intel Xeon), summing to 1.8 min.", "BLYP relaxation in a fixed cell for the elastic constants (12 atoms, 128 k-points, 1 step): 10 s on 4 vCPUs (Intel Xeon).", "Together these used 30 vCPU-minutes."]}}